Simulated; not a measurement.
{"film": "amorphous InGaZnO₄ (cooled at 270 K/ps)", "defect": "none", "method": "Plane-wave PAW DFT in VASP 6.6.1, with the potentials In_d, Ga_d_GW, Zn, O and H, at 450 eV, in a periodic amorphous cell of about 72 metal atoms, made self-consistent at the one k-point (¼, ¼, ¼). Each run begins with a rough one in PBEsol, which in a charged cell gives a BRMIX warning, as it starts from neutral atoms. Every run is a single point at a structure that r²SCAN relaxed in our DFT code, in a cell that a learned potential had quenched. r²SCAN and LAK are meta-GGAs, and HSE06 is a screened hybrid. A quadrupole coupling, as NMR sees it, is C_Q = eQV_zz/h, where V_zz is the largest principal value in size of the electric field gradient at the nucleus, with the atoms at rest and no spin. η is that tensor's asymmetry, from 0 to 1, and near 1 the sign of C_Q means little. Q is 2.85783 for ²H, −25.58 for ¹⁷O, 772 for ¹¹⁵In, 107 for ⁷¹Ga and 122 for ⁶⁷Zn, in mb (Pyykkö, Mol. Phys. 116, 1328, 2018), the last good to 8%. The cores are frozen, so their polarisation is left out. Semicore r²SCAN frees the s and p shells under the metals' d shells, with their _sv_GW potentials at 520 eV. In, Ga and Zn count as bonded to O within 2.65, 2.35 and 2.5 Å, and to H within 2.45, 2.2 and 2.25, and H to O within 1.3.", "film's_making": "The film is modelled by 8 cubic, periodic and stoichiometric cells of 168 atoms, with no surface and no hydrogen of their own. A learned potential cooled each from a melt, at 270 K/ps from 1,900 to 700 K, at no pressure. r²SCAN relaxed the cells to zero pressure, though a cube keeps a shear stress of about 1 GPa, and aged them: it put a vacancy (neutral, and +2) or a proton at each O, or a hydride beside each metal atom, relaxed, undid that and relaxed again, and kept any form that was over 0.04 eV lower with no O–O or metal–metal bond. A wider search can still find lower ones. A sputtered or ALD film isn't made so, and its structure may differ.", "known_errors": "Against PySCF's r²SCAN with all electrons in 11 small molecules, the gradients at In, Ga and Zn were on average 10 to 12% too small with the usual potentials, and 2 to 4% with semicore ones, which free the next s and p shells. With either they were about 4% too small at O, and 3% too large at H. In four cells of amorphous InGaZnO₄, semicore potentials raised In's by 10%, Ga's by 9% and Zn's by 4%. No value here is corrected for that. In five defects' cells with the usual potentials, a cutoff of 600 eV or four k-points moved an element's in r²SCAN by under 1% on average. No larger cell was tried, and no second code has repeated a film.", "lab_check": "Against seven measured couplings of Zn, Ga and O in crystalline oxides and hydroxides, r²SCAN's median miss was 20%, which misses our bar of 15%, LAK's 20% and HSE06's 18%. r²SCAN's were 20 to 26% too small at three Ga, 43% at the one Zn, and up to 17% too large at three O. With semicore potentials, which we tried afterwards, its median miss was 18%. We found none at In or H, or in a film.", "summary_of": "Quadrupole couplings", "density_g/cm³": 5.75, "cells": 8, "the mean size of ¹¹⁵In's C_Q over a cell's atoms, in MHz": {"values": 8, "mean": {"r²SCAN": 211, "LAK": 209, "HSE06": 223, "semicore r²SCAN": 231}, "standard_deviation": {"r²SCAN": 12, "LAK": 12, "HSE06": 12, "semicore r²SCAN": 12}, "least": {"r²SCAN": 197, "LAK": 195, "HSE06": 208, "semicore r²SCAN": 216}, "most": {"r²SCAN": 227, "LAK": 224, "HSE06": 239, "semicore r²SCAN": 247}}, "the mean size of ¹⁷O's C_Q over a cell's atoms, in MHz": {"values": 8, "mean": {"r²SCAN": 3.75, "LAK": 3.51, "HSE06": 3.91, "semicore r²SCAN": 3.75}, "standard_deviation": {"r²SCAN": 0.16, "LAK": 0.15, "HSE06": 0.17, "semicore r²SCAN": 0.16}, "least": {"r²SCAN": 3.5, "LAK": 3.28, "HSE06": 3.64, "semicore r²SCAN": 3.5}, "most": {"r²SCAN": 4.04, "LAK": 3.76, "HSE06": 4.21, "semicore r²SCAN": 4.04}}, "the mean size of ⁶⁷Zn's C_Q over a cell's atoms, in MHz": {"values": 8, "mean": {"r²SCAN": 23.8, "LAK": 24.2, "HSE06": 24.4, "semicore r²SCAN": 24.6}, "standard_deviation": {"r²SCAN": 2.3, "LAK": 2.3, "HSE06": 2.4, "semicore r²SCAN": 2.5}, "least": {"r²SCAN": 19.1, "LAK": 19.5, "HSE06": 19.6, "semicore r²SCAN": 19.8}, "most": {"r²SCAN": 26.3, "LAK": 26.7, "HSE06": 26.9, "semicore r²SCAN": 27.4}}, "the mean size of ⁷¹Ga's C_Q over a cell's atoms, in MHz": {"values": 8, "mean": {"r²SCAN": 16.8, "LAK": 16.8, "HSE06": 17.4, "semicore r²SCAN": 18.2}, "standard_deviation": {"r²SCAN": 1.1, "LAK": 1.1, "HSE06": 1.2, "semicore r²SCAN": 1.2}, "least": {"r²SCAN": 15.3, "LAK": 15.3, "HSE06": 15.8, "semicore r²SCAN": 16.6}, "most": {"r²SCAN": 19.1, "LAK": 19.2, "HSE06": 19.9, "semicore r²SCAN": 20.8}}}